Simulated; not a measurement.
{"formula": "Ba3ZnRu2O9", "space_group": "P6_3/mmc", "property": "relaxed structure and formation energy", "method": {"name": "r²SCAN", "program": "dft", "known_error": "On oxides and halides in our tests, it missed measured formation enthalpies by 0.07 eV per atom and volumes by 1% on average. Its competing phases and elements may have used one too. Put on one zero, their energies agreed within 0.13 meV per atom in nine of ten, but about one magnetic run in fifty ended in another state."}, "notes": ["A learned potential took the relaxation's first steps, and DFT finished it. No distortion of lower symmetry was looked for, except any that an order of spins or orbitals brings, so the crystal may be unstable against one.", "The hull is built from a list of measured and predicted phases of these elements, in the same method. Most of those were relaxed by a learned potential and then loosely by DFT, which in a few left the potential's cell as it was.", "In our tests the cohesive energies of 22 transition metals missed by 0.4 eV per atom on average, and a compound carries its elements' errors in proportion.", "A label such as Ba1 counts that element's sites, in the structure's order.", "The formation energy is relative to bcc Ba, hcp Zn, hcp Ru and O₂ molecules.", "Our list of phases has no other structure of this formula, so none was compared.", "The calculation leaves out spin–orbit coupling, which is strong on Ru, and can change or remove the moments, and with them the order and any gap.", "r²SCAN can choose the wrong magnetic order, or give one to a crystal that really has none."], "caution": "Some of these results are doubtful; see the notes after them.", "values": {"formation_energy_eV_per_atom": -2.135, "energy_above_hull_meV_per_atom": 0, "cohesive_energy_eV_per_atom": 5.18, "band_gap_eV": 1.4, "gap_is_direct": true, "least_direct_gap_eV": 1.4, "density_g_per_cm3": 6.66, "volume_Å3_per_atom": 13.68, "magnetic_order": "antiferromagnetic", "kind_of_order_is_decided_in_this_method": true, "net_moment_μB_per_formula_unit": 0.0, "dimensions_of_bonding": 3, "is_polar": false, "nearest_neighbours_Å": {"Ru–O": 1.9, "Zn–O": 2.09, "Ba–O": 2.89}, "neighbours": {"Ba1": "12 O (6 at 2.89 and 6 at 2.92 Å) [BaO₁₂ anticuboctahedron]", "Ba2": "12 O (6 at 2.89, 3 at 2.92 and 3 at 2.95 Å) [BaO₁₂ cuboctahedron]", "Zn": "6 O at 2.09 Å [ZnO₆ octahedron]", "Ru": "6 O (3 at 1.90 and 3 at 2.03 Å) [RuO₆ octahedron, angles 80 to 95°]", "O1": "2 Ru at 2.03 Å (84° apart) and 4 Ba (2 at 2.89 and 2 at 2.92 Å)", "O2": "1 Ru at 1.90 Å, 1 Zn at 2.09 Å (Ru–O–Zn 177°) and 4 Ba (2 at 2.89, 1 at 2.92 and 1 at 2.95 Å)"}, "shortest_distances_of_other_pairs_Å": {"Ru–Ru": 2.72, "Ba–Ru": 3.46, "Ba–Zn": 3.55, "Zn–Ru": 3.99}, "lowest_mixture_of_other_formulas": [{"formula": "Ba5Ru3O12", "space_group": "Pnma", "share_of_atoms": 0.444, "formation_energy_eV_per_atom": -2.221, "structure_is_by_analogy": true}, {"formula": "Ba4Ru3O12", "space_group": "R-3m", "share_of_atoms": 0.422, "formation_energy_eV_per_atom": -2.063, "structure_is_from": "our own calculations"}, {"formula": "ZnO", "space_group": "P6_3mc", "share_of_atoms": 0.133, "formation_energy_eV_per_atom": -1.636, "structure_is_from": "the Materials Project"}], "energy_above_that_mixture_meV_per_atom": -59}, "structure": {"cell": {"a": 5.779, "c": 14.187}, "sites": [["Ba", "2b", 0, 0, 0.25], ["Ba", "4f", "1/3", "2/3", 0.0898], ["Zn", "2a", 0, 0, 0], ["Ru", "4f", "1/3", "2/3", 0.654], ["O", "6h", 0.5164, 0.0328, 0.25], ["O", "12k", 0.1716, 0.3432, 0.5838]], "relaxed_in": "r²SCAN", "before_relaxation": {"source": "a calculated one from the Materials Project", "space_group": "P6_3/mmc", "cell": {"a": 5.861, "c": 14.432}, "sites": [["Ba", "2b", 0, 0, 0.25], ["Ba", "4f", "1/3", "2/3", 0.09], ["Zn", "2a", 0, 0, 0], ["Ru", "4f", "1/3", "2/3", 0.6541], ["O", "6h", 0.5159, 0.0318, 0.25], ["O", "12k", 0.171, 0.342, 0.5843]]}}, "measured": ["Measurements find no magnetic order, down to 0.037 K (quoted by Trebst, arXiv:1701.07056, 2017)."], "notes_on_the_results": {"notes": ["The relaxed crystal is itself among the listed phases, one from the Materials Project, and the Materials Project or the COD lists a sample in its space group.", "Against the structure on which the magnetic orders were first compared, the lowest one's relaxation strains the crystal by up to 1.9% and shifts atoms by up to 0.11 Å.", "The band gap is direct, at M.", "Without a U, the gap in r²SCAN of a compound with moments on an open d shell can be several times too narrow."]}, "run_times": {"relaxation_and_ground_state": ["The learned potential PET-MAD, first guess at the structure, which DFT may not use (30 atoms): 10 s on 4 vCPUs (AMD EPYC).", "r²SCAN single point, 2 runs (30 atoms): 16 s (75 k-points, light settings) and 28 s (32 k-points, spin-polarised) on 4 vCPUs (AMD EPYC).", "r²SCAN single point, 13 runs (spin-polarised): from 8 s (30 atoms, 108 k-points, light settings) to 30 s (60 atoms, 54 k-points, light settings) on 16 vCPUs (AMD EPYC), summing to 4.0 min.", "r²SCAN relaxation, 5 runs (spin-polarised): from 16 s (30 atoms, 32 k-points, 7 steps) to 40 s (60 atoms, 12 k-points, 7 steps) on 16 vCPUs (AMD EPYC), summing to 2.3 min.", "r²SCAN single point with band energies, 3 runs (30 atoms, 147 k-points, spin-polarised): from 34 s (bands at 10 k-points) to 45 s (bands at 41 k-points) on 16 vCPUs (AMD EPYC), summing to 1.9 min.", "Together these used 2.3 vCPU-hours."]}}